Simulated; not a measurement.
{"step": "SiCl2F* → SiCl2* + F*", "face": "Ti₅Si₃(0001)", "about": "Part of a network of reactions for the thermal atomic layer deposition of Ti5Si3 on itself. The slab was cut from the crystal at rev-vdW-DF2's lattice (a = 7.444, c = 5.105 Å), and is 7.7 Å thick, with its lowest 53% of atoms held and Si and Ti outermost. In rev-vdW-DF2 it had the lowest surface energy of 13 endings of 3 low-index faces that aren't polar, each in its smallest cell, at chemical potentials midway between those of the film's equilibria with its two neighbouring solids. It's a magnet in rev-vdW-DF2, with up to 0.3 μB on an atom, and the learned potentials that proposed its structures take no spin. In rev-vdW-DF2's tests of this slab with Cl, CO and an adatom, a finer k-mesh than the energies' moved an energy of adsorption by up to 0.005 eV (0.2%), and more held layers by 0.08 eV (3.8%), where the percentages are of those energies' mean size. The moments lie in the slab's held underside, and the calculated crystal has none. They vary by a few μB a cell with the method and the k-mesh, at little cost in energy. r²SCAN+rVV10 would make the clean slab a stronger magnet, and 10 meV an atom lower than without spin, but that state isn't used.", "method": "Plane-wave PAW DFT in our DFT code. rev-vdW-DF2 made the structures and vibrations, from starts that learned potentials proposed, and r²SCAN+rVV10, optB88-vdW and RPBE are single points on those structures. optB88-vdW is close kin to rev-vdW-DF2, so their agreement shows little, and RPBE has no dispersion, so it binds large fragments too weakly. A star marks what is adsorbed. Each fragment is alone in its cell on a clean face, where a film that grows is crowded and rough. Energies are electronic, with no zero-point energy unless they say so. The slab is Ti54Si36, with its lowest 48 atoms held, in a cell of 1.44 nm² by 25 Å, with a dipole correction. Its k-mesh is 2×2 shifted for structures and 3×3 shifted for energies, which are extrapolated from a Gaussian smearing of 0.2 eV. Each energy had a search for lower electronic states. rev-vdW-DF2's also tested for a magnet, and the other methods have spin only where it found one. Wavenumbers are with the slab held still, so by the reduced mass the stretch of a bond to one of its atoms is too low, by up to about half where that atom is much the lighter. Reactants and products are each at their lowest found, and apart, from runs that aren't among those timed here. Atoms count as bonded within 1.22 times the sum of their covalent radii plus 0.1 Å, and hollows of different stacking aren't told apart.", "search": "The learned potential PET-MAD began 18 scans and 40 guesses with the bonds half made, and refined the lowest, which it also tried at 24 other places. Another learned potential climbed from 32 copies of the lowest tops. DFT tried 2 of the lowest paths, and a lower one may exist. Moves between sites and conformers are taken to be faster than the step. One calculator jumped between all these structures, which is the likely cause of any warning on its trajectory's energy.", "known_errors": ["Against 15 barriers of small molecules on Ru, Rh, Ir and NiAl, derived from measurements (three are those of functionals that match molecular beams, one of them RPBE), the mean absolute error was 0.41 eV (46% of the mean size) in rev-vdW-DF2, 0.50 (55%) in r²SCAN+rVV10, 0.35 (39%) in optB88-vdW and 0.16 (18%) in RPBE. On average rev-vdW-DF2 put the 7 from the gas 0.56 eV (77%) too low, the 5 splittings on the surface 0.29 eV (31%) too low and the 3 recombinations 0.28 eV (22%) too high. In rev-vdW-DF2, 29 differences between them of over 0.2 eV (0.87 on average) were 58% off, and 86% had the right sign. So rev-vdW-DF2 missed our pass mark (0.2 eV and 25%, with differences under 50% off and 85% right in sign). RPBE met it. Trends between faces are barely tested. No measured case had a halogen, a precursor or a large ligand, or was on Mo or a silicide.", "A random 162 steps were searched again on PET-MAD alone, about three times as hard and from another seed. In rev-vdW-DF2 its top was over 0.1 eV lower (about 14% of a typical barrier) in 24, and that much higher in 11. Only 10 of the lower ones were converged saddles that lead to the products, and those were at most 0.5 eV lower.", "As a test of the program alone, VASP made r²SCAN+rVV10 single points on the same structures for 1099 steps of smaller fragments without spin. Its barriers differed from our DFT code's by a mean 0.004 eV (0.6% of their mean size), and by at most 0.03."], "outcome": "The top is a saddle that was converged on DFT's forces, with a negative curvature along its mode. DFT relaxations from its two sides gave the structures before and after it. Those could stop at 0.05 eV/Å, so either may be a shelf and no true minimum.", "top_above_the_reactants_eV": {"rev-vdW-DF2": 0.72, "r²SCAN+rVV10": 0.86, "optB88-vdW": 0.69, "RPBE": 0.6, "range": "0.26 eV, 36% of their mean size (0.17 eV without RPBE)"}, "reaction_energy_eV": {"rev-vdW-DF2": -1.2, "r²SCAN+rVV10": -1.17, "optB88-vdW": -1.2, "RPBE": -0.92, "range": "0.28 eV, 25% of their mean size (0.03 eV without RPBE)", "signs": "agree"}, "rates": {"about": "By transition-state theory, at kT/h over the highest in free energy of the top and the two sides, with no tunnelling, diffusion or count of equivalent paths. Where two fragments meet, a constant is per site, and is to be multiplied by both coverages. The adsorbate's atoms vibrate harmonically on a rigid slab, with imaginary modes and those under 50 cm⁻¹ raised to that, which understates the entropy of what is loosely bound.", "°C": [200, 300, 400], "forward": {"rev-vdW-DF2_zero_point_change_to_the_top_eV": -0.03, "rev-vdW-DF2_prefactor_over_the_top_at_300_°C_per_s": "7.8e+12", "log10_rate_constant_per_s": {"rev-vdW-DF2": [5.5, 6.8, 7.8], "r²SCAN+rVV10": [4.0, 5.6, 6.7], "optB88-vdW": [5.9, 7.1, 8.0], "RPBE": [6.8, 7.9, 8.6], "range": [2.8, 2.3, 1.9], "range_without_RPBE": [1.9, 1.5, 1.3]}}, "backward": {"rev-vdW-DF2_zero_point_change_to_the_top_eV": -0.02, "rev-vdW-DF2_prefactor_over_the_top_at_300_°C_per_s": "2.9e+13", "log10_rate_constant_per_s": {"rev-vdW-DF2": [-6.9, -3.3, -0.8], "r²SCAN+rVV10": [-8.0, -4.2, -1.6], "optB88-vdW": [-6.5, -3.0, -0.5], "RPBE": [-2.6, 0.2, 2.2], "range": [5.4, 4.4, 3.8], "range_without_RPBE": [1.5, 1.2, 1.1]}}}, "in_rev-vdW-DF2": {"apart": {"SiCl2F*": "Si to 3 Ti; Cl to 1 Ti (×2)", "SiCl2*": "Cl to 1 Ti (×2); Si to 3 Ti", "F*": "F to 3 Ti"}, "along_the_path": {"before": {"eV_against_the_top_on_the_structures_mesh": -0.73, "parting_F1–Si2_Å": 1.65, "bonded": "Si to 3 Ti; Cl to 1 Ti (×2)"}, "top": {"eV_against_the_top_on_the_structures_mesh": 0.0, "parting_F1–Si2_Å": 2.47, "bonded": "F to 1 Ti; Si to 3 Ti; Cl to 1 Ti"}, "after": {"eV_against_the_top_on_the_structures_mesh": -0.01, "parting_F1–Si2_Å": 2.79, "bonded": "F to 1 Ti; Si to 3 Ti; Cl to 1 Ti"}}, "at_the_top": {"bonds_to_the_slab_Å": {"F1–Ti(s)": [1.84], "Si2–Ti(s)": [2.41, 2.89, 2.89], "Cl3–Ti(s)": [2.51]}, "own_bonds_Å": {"Si2–Cl3": 2.22, "Si2–Cl4": 2.08}, "bader_charge_e": -1.19, "bader_charges_e": {"F1": -0.68, "Si2": 0.89, "Cl3": -0.7, "Cl4": -0.71}, "work_function_eV": {"clean": 4.54, "with_it": 4.99}, "d_band_centre_of_the_bonded_atoms_when_clean_eV": 0.95, "moment_of_the_cell_μB": {"clean": 2.07, "with_it": 2.87}, "largest_move_of_a_slab_atom_Å": 0.36, "wavenumbers_cm-1": "90i 54 71 88 104 139 179 185 223 352 500 532", "structure_Å": "F1 0.00 0.00 1.99; Si2 -1.80 -1.69 1.88; Cl3 -3.28 -0.13 2.45; Cl4 -1.15 -2.19 3.78; Ti(s) -0.06 -0.15 0.16; Ti(s) -1.66 -2.80 -0.26; Ti(s) -3.27 -0.13 -0.06"}}, "doubts": ["Some of these results are doubtful; see the notes after them."], "notes_on_the_results": {"doubts": ["SiCl2F* has no spin in r²SCAN+rVV10, which would make the slab a stronger magnet. Its energy includes rev-vdW-DF2's change with spin less the clean slab's, of -0.01 eV.", "SiCl2F* had the program's warning on its electronic state: unconfirmed state.", "SiCl2* has no spin in r²SCAN+rVV10, which would make the slab a stronger magnet. Its energy includes rev-vdW-DF2's change with spin less the clean slab's, of -0.01 eV.", "SiCl2* had the program's warning on its electronic state: unconfirmed state.", "F* has no spin in r²SCAN+rVV10, which would make the slab a stronger magnet. Its energy includes rev-vdW-DF2's change with spin less the clean slab's, of -0.04 eV.", "F* had the program's warning on its electronic state: changed order, unconfirmed state.", "The top has no spin in r²SCAN+rVV10, which would make the slab a stronger magnet. Its energy includes rev-vdW-DF2's change with spin less the clean slab's, of -0.02 eV.", "The top had the program's warning on its electronic state: unconfirmed state."]}, "run_times": ["a search for a fragment's poses with the learned potential PET-MAD (94 atoms): 454 s on 16 vCPUs (AMD EPYC).", "a search for a step's saddles with the learned potential PET-MAD (94 atoms): 1,619 s on 16 vCPUs (AMD EPYC).", "rev-vdW-DF2 search for a saddle and its ends in our DFT code, with the learned potential PET-MAD choosing the steps (94 atoms): 4,062 s on 16 vCPUs (Intel Xeon).", "rev-vdW-DF2 relaxation of a slab in our DFT code (90 atoms): 360 s on 16 vCPUs (AMD EPYC).", "rev-vdW-DF2 single point on a slab in our DFT code, with a search for lower electronic states, 5 runs (90 to 94 atoms): 38 to 9,352 s each on 16 vCPUs (AMD EPYC, Intel Xeon).", "r²SCAN+rVV10 single point on a slab in our DFT code, with a search for lower electronic states, 2 runs (90 to 94 atoms): 220 to 334 s each on 16 vCPUs (AMD EPYC, Intel Xeon).", "optB88-vdW single point on a slab in our DFT code, with a search for lower electronic states, 2 runs (90 to 94 atoms): 889 to 2,072 s each on 16 vCPUs (AMD EPYC, Intel Xeon).", "RPBE single point on a slab in our DFT code, with a search for lower electronic states, 2 runs (90 to 94 atoms): 1,175 to 1,472 s each on 16 vCPUs (AMD EPYC).", "searches for saddles and their ends with a learned potential, and not DFT (94 atoms): 21 s on one shared H100.", "rev-vdW-DF2 force constants of an adsorbate by finite differences in our DFT code (94 atoms): 1,111 s on 16 vCPUs (Intel Xeon)."]}